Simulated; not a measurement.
{"formula": "CoPdTe4", "space_group": "C2/m", "property": "electric field gradients and quadrupole couplings", "method": {"name": "r²SCAN+rVV10", "program": "our DFT code", "known_error": "In our tests on 74 crystals, 83 quadrupole couplings of various elements lay typically 10% from the measured ones, and within 25% four times in five, though small ones can be far off."}, "notes": ["The gradients are for atoms at rest. Vzz is the tensor's principal value of largest size. A coupling is the size of eQVzz/h, for the isotope's tabulated quadrupole moment Q (Stone, IAEA, INDC(NDS)-0833, 2021). A site's number counts its element's sites in the structure's order.", "Spin–orbit coupling is left out, which can move the gradients at and beside Te. In our tests it moved some heavy elements' by next to nothing, and Bi's in Bi₂Se₃ by over half.", "The gradient at Pd is what is left of large parts that cancel. In our repeats of gradients over 0.3 × 10²¹ V/m² that passed our other checks, our DFT code's and VASP's sizes differed by over a quarter at 3 of 36 sites of Pd and 12 of 55 of Pt."], "caution": "Some of these results are doubtful; see the notes after them.", "structure": {"cell": {"a": 12.611, "b": 3.889, "c": 6.853, "beta": 122.7}, "sites": [["Co", "2a", 0, 0, 0], ["Pd", "2d", 0, 0.5, 0.5], ["Te", "4i", 0.1263, 0, 0.8119], ["Te", "4i", 0.3775, 0, 0.7229]], "relaxed_in": "r²SCAN+rVV10", "starting_structure": "a calculated one, made by putting other elements into a structure from the Materials Project or the Crystallography Open Database and relaxing it with the learned potential PET-OMat"}, "values": {"sites": {"Co": {"Vzz_1e21_V_per_m2": 2.0, "asymmetry": 0.23, "Vzz_axis": "at 49° to its shortest bond (to Te)", "isotope": "59Co", "quadrupole_coupling_size_MHz": 20.3, "highest_NQR_line_MHz": 4.33}, "Pd": {"Vzz_1e21_V_per_m2": 2.24, "asymmetry": 0.51, "isotope": "105Pd", "quadrupole_coupling_size_MHz": 35.8, "highest_NQR_line_MHz": 10.3}, "Te1": {"Vzz_1e21_V_per_m2": -16.4, "asymmetry": 0.63}, "Te2": {"Vzz_1e21_V_per_m2": 13.1, "asymmetry": 0.39}}}, "ground_state": {"method": "r²SCAN+rVV10", "program": "our DFT code", "energy_above_hull_meV_per_atom": 10, "magnetic_order": "none"}, "notes_on_the_results": {"notes": ["At Co, a coarser mesh of k-points changes the gradient by 6%.", "By Löwdin's projections, Co's d orbitals hold 7.98 electrons, and dxy + dx²−y² − (dxz + dyz)/2 − dz² is +0.02, with z along the axis of Vzz. These counts move charge from anions to cations, so they compare only between sites with like neighbours, and to about 0.03 electron. A positive imbalance makes Vzz more positive, but uneven p orbitals, which aren't counted, often outweigh it.", "At Pd, Te1 and Te2, a coarser mesh of k-points may change the gradient by up to a quarter, or by 0.04 × 10²¹ V/m² where it is small."]}, "run_times": {"this_property": ["Our DFT code, r²SCAN+rVV10 single point with electric field gradients, 2 runs (6 atoms): 16 s (1,296 k-points) and 36 s (3,072 k-points) on 16 vCPUs (AMD EPYC).", "Our DFT code, r²SCAN+rVV10 single point (6 atoms, 675 k-points): 15 s on 16 vCPUs (AMD EPYC).", "Together these used 18 vCPU-minutes."]}}